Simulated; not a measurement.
{"title": "Diffusion of Ni through Mo₃Si, by Mo vacancies", "series": ["Guests in Mo₃Si, on the Mo site", "Ni in silicides, on a metal's site"], "method": "Plane-wave PAW DFT in our DFT code, in a neutral periodic cell of the ideal crystal, of fixed size, at 0 K, with no zero-point energy or spin–orbit coupling. The learned potential PET-MAD-S 1.6 proposed starting structures, and gives none of the values. r²SCAN relaxed them with quicker settings: a 2×2×2 k-mesh, a smearing of 0.2 eV, coarser grids, larger cores for a host's late metals, and plane waves that fade out around 390 eV. r²SCAN's energies are single points at those structures, on a 5×5×5 mesh (interpolated from a coarser one) with that cutoff at 510 eV and a search for lower electronic and magnetic states, and are extrapolated from a smearing of 0.1 eV to none. PBEsol, RPBE and optB86b-vdW gave single points on the coarse mesh, with spin only where r²SCAN has moments and with those structures stretched to each one's own lattice, and take r²SCAN's correction for the mesh.", "search": "The potential found 9 forms and tried 61 paths between them. r²SCAN then made 10 relaxations, screened the saddles that could matter by single points, and made 3 climbing-image elastic bands, from bent starts. No saddle's vibrations were calculated. The search allows one vacancy, within 4.6 Å of the guest, and at most one host atom on a wrong site, so it leaves out clusters of vacancies. This is diffusion through the perfect lattice, while in a real film grain boundaries are often much faster.", "definitions": "The migration barrier is the highest saddle of the lowest path found on which the guest can travel without end, over the defect's lowest form. The pair has to travel as a whole, so the vacancy must also get round the guest, or leave it and come back. A binding energy is positive where the two attract. The activation energies are the highest saddle over the lone guest on its site, with and without the cost of making the vacancy, and hold at low temperature while few guests are paired. But where a vacancy costs less than the binding energy, most guests on these sites are paired in equilibrium, so the one with equilibrium vacancies counts from the pair, and equals the migration barrier. Clusters aren't allowed for. A guest that prefers another sort of site has to pay that difference too. A removed host atom goes to a reservoir at either of two limits. Each is where the host meets that pure element (body-centred cubic Mo; diamond-cubic Si) or, if that comes first, where the other element's vacancies cost nothing. Each method has its own limits, which are named as in r²SCAN. These are outer bounds, which ignore antisites, the host's other compounds and any that the guest would form. A relaxation volume is by how much the defect would swell a free crystal, and directions are on the conventional cell's three axes.", "known_errors": "Against measurements, the main method's activation energies with equilibrium vacancies, taken at a pure element's chemical potential or midway between the two and not at these records' narrower limits, were 51% off on average (2.25 eV, and at worst 101% too high, for Mo in MoSi₂) for 10 cases in TiC, ZrC, NbC, NiAl, MoSi₂, TiSi₂, CoSi₂ and TiN, and 9 were too high. That misses our mark for the values. The other functionals erred alike. The cell's size and the search's limits explain a part. The rest, which wasn't tested, is probably that real samples are off stoichiometry, and diffuse by clusters of defects or along boundaries. So diffusion in a real film may be many decades faster. The barrier wasn't checked apart from the other terms. In tests, a final mesh 1.6 times as dense moved 9 barriers by 0.01 eV on average (0.4% of their size, and 0.03 eV at most), and 21 vacancies' formation energies by 0.03 eV on average (1.4% of their size, and 0.13 eV at most). Cells of twice the size moved 14 barriers by 0.09 eV on average (3.0% of their size, and 0.39 eV at most), and 12 vacancies' formation energies by 0.07 eV on average (2.3% of their size, and 0.29 eV at most). VASP in our DFT code's place moved 7 barriers by 0.01 eV on average (0.3% of their size, and 0.02 eV at most), and 4 vacancies' formation energies by 0.01 eV on average (0.3% of their size, and 0.02 eV at most). The search can miss a lower path or form. Of 53 routes that a test searched again, twice as hard and with other potentials, 4 ended with a saddle or a resting form over 0.1 eV lower, and 2 with one that much higher, by up to 23% of the barrier. Binding energies are less sure in proportion. The denser mesh moved 7 of them by 0.03 eV on average (9% of their size, and 0.06 eV at most), and the larger cells moved 10 by 0.04 eV (10%, and 0.14 eV at most).", "doubts": ["Some of these results are doubtful; see the notes after them."], "host": {"name": "Mo₃Si", "structure": "Cr₃Si type (A15)", "space_group": "Pm-3n (223)", "r²SCAN lattice constants, Å": [4.884, 4.884, 4.884], "r²SCAN bulk modulus, GPa": 264, "supercell": "128 sites, at least 13.81 Å from their images", "formation energy, eV per atom": {"r²SCAN": -0.33, "PBEsol": -0.37, "RPBE": -0.31, "optB86b-vdW": -0.31}, "r²SCAN mean Bader charges, e": {"Mo": 0.2, "Si": -0.62}, "r²SCAN chemical potentials, in eV from the pure elements'": {"Mo-rich": {"Mo": 0.0, "Si": -1.32}, "Si-rich": {"Mo": -0.44, "Si": 0.0}}}, "values": {"migration barrier, eV": {"r²SCAN": 2.07, "PBEsol": 2.07, "RPBE": 1.95, "optB86b-vdW": 1.96}, "vacancy's formation energy, eV": {"against pure Mo": {"r²SCAN": 2.22, "PBEsol": 2.33, "RPBE": 2.03, "optB86b-vdW": 2.16}, "Mo-rich": {"r²SCAN": 2.22, "PBEsol": 2.33, "RPBE": 2.03, "optB86b-vdW": 2.16}, "Si-rich": {"r²SCAN": 1.78, "PBEsol": 1.83, "RPBE": 1.62, "optB86b-vdW": 1.75}}, "activation energy with equilibrium vacancies, eV": {"Mo-rich": {"r²SCAN": 3.94, "PBEsol": 4.01, "RPBE": 3.59, "optB86b-vdW": 3.72}, "Si-rich": {"r²SCAN": 3.5, "PBEsol": 3.51, "RPBE": 3.19, "optB86b-vdW": 3.31}}, "binding energy of the lowest pair, eV": {"r²SCAN": 0.35, "PBEsol": 0.39, "RPBE": 0.39, "optB86b-vdW": 0.4}, "activation energy at a fixed concentration of vacancies, eV": {"r²SCAN": 1.72, "PBEsol": 1.68, "RPBE": 1.57, "optB86b-vdW": 1.56}, "r²SCAN binding energy of a pair 4.57 Å apart, partly with the quicker settings, eV": 0.1, "the path's highest hop that moves the guest": {"in which": "the guest moves 3.1 Å", "its top over the lowest pair, eV": {"r²SCAN": 0.95, "PBEsol": 1.01, "RPBE": 0.93, "optB86b-vdW": 0.94}}, "directions": "That barrier is for travel in all three dimensions.", "agreement": "r²SCAN, PBEsol, RPBE and optB86b-vdW put the migration barrier from 1.95 to 2.07 eV, a spread of 6% of r²SCAN's value."}, "rates": {"about": "Each is log₁₀ of a rate in s⁻¹, as ν exp(−E/kT) with that functional's energy. ν is 3.3 THz, the frequency in a sine-shaped well of the limiting hop's r²SCAN height, length and mass. That leaves out the entropy and the number of equivalent hops, which can add two or more decades, and an error of 0.1 eV is 0.75 decades at 400 °C.", "one pair's passages over the highest saddle": {"100 °C": {"r²SCAN": -15.5, "PBEsol": -15.5, "RPBE": -13.8, "optB86b-vdW": -13.9}, "400 °C": {"r²SCAN": -3.0, "PBEsol": -3.0, "RPBE": -2.1, "optB86b-vdW": -2.1}, "800 °C": {"r²SCAN": 2.8, "PBEsol": 2.8, "RPBE": 3.4, "optB86b-vdW": 3.3}}}, "the lowest form, in r²SCAN": {"form": "The guest is on a site of Mo, 0.3 Å from its centre. Empty site: Mo (2.1 Å from the guest).", "guest's nearest atoms' distances, Å": {"Si": [2.5, 2.5, 2.84, 2.84], "Mo": [2.64, 2.89, 2.89, 2.9, 2.9, 3.09, 3.09, 3.1, 3.1]}, "guest's Bader charge, e": -0.13, "guest's Bader volume, Å³": 13.6, "guest's moment, μB": 0.0, "relaxation volume, Å³": -9.1, "atoms around the guest (x y z from it, Å)": "Si -0.95 0.00 2.31; Si -0.95 0.00 -2.32; Mo 2.64 0.00 0.00; Si 1.50 2.41 0.00; Si 1.50 -2.41 0.00; Mo -0.92 2.46 1.21; Mo -0.92 2.46 -1.21; Mo -0.92 -2.47 1.21; Mo -0.92 -2.47 -1.21; Mo 1.51 -1.22 2.41; Mo 1.51 1.22 2.41; Mo 1.51 1.22 -2.41; Mo 1.51 -1.22 -2.41"}, "the highest saddle, in r²SCAN": {"on a hop in which": "an atom of Mo moves 2.99 Å", "that atom's nearest atoms' distances, Å": {"Si": [2.41, 2.42], "Mo": [2.57, 2.57, 2.82, 2.83, 3.09, 3.12], "Ni": [2.66]}, "guest's nearest atoms' distances, Å": {"Si": [2.37, 2.37], "Mo": [2.45, 2.46, 2.59, 2.59, 2.66, 2.9, 2.9, 3.03, 3.04]}, "guest's Bader charge, e": -0.53, "guest's Bader volume, Å³": 12.0, "guest's moment, μB": 0.0, "relaxation volume, Å³": -7.2, "atoms around the guest (x y z from it, Å)": "Si 1.21 -1.99 0.41; Si -1.21 0.41 -2.00; Mo -2.37 0.43 0.49; Mo 2.37 0.49 0.43; Mo -1.25 -2.10 -0.84; Mo 1.26 -0.84 -2.11; Mo 0.02 1.87 1.88; Mo -1.25 -2.06 1.61; Mo 1.25 1.61 -2.06; Mo -1.14 2.76 -0.54; Mo 1.15 -0.55 2.76; Si -1.38 0.24 2.98; Si 1.39 2.99 0.24"}, "path": {"about": "Energies here are r²SCAN's with the quicker settings, over form A, which is the lowest with the final ones. These hops can be repeated without end, and each round advances the guest by 2.44 Å along [0 1 0] on average.", "forms": {"A": {"energy, eV": 0.0, "form": "The guest is on a site of Mo, 0.3 Å from its centre. Empty site: Mo (2.1 Å from the guest)."}, "B": {"energy, eV": 0.06, "form": "The guest is on a site of Mo, 0.1 Å from its centre. Empty site: Mo (3.0 Å from the guest)."}}, "hops": [{"from": "B", "to": "B", "in which": "an atom of Mo moves 2.99 Å", "top, eV": 1.98}, {"from": "B", "to": "B", "in which": "the guest moves 3.1 Å", "top, eV": 0.89}, {"from": "B", "to": "B", "in which": "an atom of Mo moves 2.99 Å", "top, eV": 1.98}, {"from": "B", "to": "B", "in which": "an atom of Mo moves 2.04 Å", "top, eV": 1.2}]}, "notes_on_the_results": {"doubts": ["A host atom's hop limits the path, and atoms can take wrong sites well under its top. Cycles with two host atoms on wrong sites weren't tried, so the barrier is an upper bound."]}, "run_times": ["r²SCAN relaxation of the perfect supercell, in our DFT code (128 atoms): 153 s on 16 vCPUs (Intel Xeon).", "r²SCAN single points at the full cutoff, on the fine mesh with a search for lower electronic states, and on the coarse mesh, in our DFT code, 7 runs (127 to 128 atoms): 41 to 65 s each on one H100.", "single points in PBEsol, RPBE, optB86b-vdW, in our DFT code, 4 runs (127 to 128 atoms): 12 to 39 s each on one H100.", "relaxations of a reference crystal or molecule in each functional, in our DFT code, 8 runs (1 to 8 atoms): 6 to 30 s each on 8 vCPUs (AMD EPYC).", "a search for forms and paths with the learned potential PET-MAD-S 1.6, which only proposes structures (127 atoms): 981 s on 8 vCPUs (AMD EPYC).", "a stretch of the search for the lowest path, which is many r²SCAN relaxations and elastic bands, in our DFT code (127 atoms): 129 s on one H100.", "a search for single sites' forms with the learned potential PET-MAD-S 1.6, which only proposes structures, 2 runs (127 to 128 atoms): 141 to 691 s each on 4 vCPUs (AMD EPYC).", "r²SCAN relaxations of one site, in our DFT code, 2 runs (127 to 128 atoms): 131 to 255 s each on 8 vCPUs (AMD EPYC)."]}